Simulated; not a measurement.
{"material": "amorphous SiO₂/largely crystalline HfO₂ with an oxide layer of 50% Be and 50% Y", "family": "dipole layers between amorphous silica and largely crystalline hafnia", "design": {"dopant": "Be", "codopant": "Y", "share": 50}, "added_cations_1e14_per_cm2": {"Be": 3.63, "Y": 3.63}, "method": "Learned potentials made this structure. NEP89 quenched the two films, and PET-MAD relaxed them, and then, with every mass set to 25 u, melted the middle of the stack at 5000 K, held it at 3200 K for 4.5 ps, cooled it to 1400 K in 9 ps and then to 100 K, and relaxed it. r²SCAN at 500 eV (PAW, Γ point, dipole correction) then relaxed it for up to 12 steps, towards 0.12 eV/Å. Atoms tagged 0 stayed where the potentials put them, and those tagged 2 moved as one body. The undoped stacks' and crystalline oxides' values were calculated beforehand in the DFT code, with the same PAW files. A threshold shift is the vacuum step of a blank, which is the same stack with a layer of HfO₂, less this stack's.", "check_against_measurements": "This method missed its check: for six elements, differences between mean shifts were 0.32 V off, where 0.25 was allowed and predicting no change gives 0.44. That supports a large change's direction, and not its size. The other quantities are unchecked. No measured shift was compared for Be. Measured with Y alone, in other stacks: −0.14 V for 0.1 nm of its oxide, and −0.22 V for 0.7 nm (Zheng et al., IEEE Transactions on Electron Devices, 2022).", "limits": "There is no silicon channel, gate metal or fixed charge, and the layer was put at the interface by hand. The potentials have no explicit long-range electrostatics. PET-MAD's energies favour large dipoles more than r²SCAN's do, so it probably exaggerates differences between layers. The slab's free faces can set its gap. The melt's height is fixed by an assumed volume for each oxide, which the added thickness mostly repeats.", "note": "This is one small glass. Its step scatters from glass to glass by 0.6 to 1.2 V, depending on the layer, so only the mean of many is a prediction. A state's shares are as the DFT code divides it among the atoms, and another division would give other shares.", "zero_of_the_shifts": "The blank only adds HfO₂ to HfO₂, which should shift nothing, yet its vacuum step lies 0.26 ± 0.05 V from that of the stack with no layer, for an unknown cause. So the zero of these shifts is unsure by about that much, and those from the blank were mostly more negative than the measured ones. This layer's mean shift is negative from the blank and positive from the stack with no layer, so the calculation doesn't show which way it moves a threshold.", "threshold_shift_of_all_cells_V": {"mean": -0.148, "standard_error": 0.07, "cells": 128, "mean_from_the_stack_with_no_layer": 0.117}, "r2SCAN": {"vacuum_step_hafnia_less_silica_eV": -1.618, "slab_gap_eV": 4.501, "highest_filled_state_shares": {"Si": 0.03, "O": 0.94, "Hf": 0.01, "Be": 0.01, "Y": 0.01}, "lowest_empty_state_shares": {"Si": 0.0, "O": 0.39, "Hf": 0.6, "Be": 0.01, "Y": 0.0}, "threshold_shift_V": 0.139, "largest_force_left_eV_per_angstrom": 0.086, "dopants": {"Be": {"effective_coordination_number": 3.17, "oxygen_bond_angstrom": 1.569, "share_of_its_oxygens_on_Si": 0.36, "share_of_its_oxygens_on_Hf": 0.73}, "Y": {"effective_coordination_number": 5.61, "oxygen_bond_angstrom": 2.257, "share_of_its_oxygens_on_Si": 0.39, "share_of_its_oxygens_on_Hf": 0.67}}, "Si_O_Si_bridges": 42, "oxygens_on_one_Si": 12, "O_O_bonds": 0}, "structure_from_the_learned_potentials": {"cell_angstrom": [10.5, 10.5, 28.0], "elements": "Si O Si O O O O O O Si O O Si O O O Si O O O Si O O O Si O O O O O Si O Si Si Si Si Si Si O O O O O Si Si O O O Si O O Si O Si Si O O Si O Si O O O O Si O O O O O Si O O Hf O O O O O O O O Hf Hf O Hf O O Hf O O O O O O O O O Hf Hf Hf Hf Hf Hf Hf O Hf O O O O O Hf Hf Hf Hf O O O Hf O O O Hf O O O Hf O O O O O Hf Hf O O O O Hf O Hf O O Be O O Y Be Be Y O Y Be O O O O O Y O O", "tags": "001010011000010001111111000001010000111000110110110101100110010001101110211221221112112121212112221212111221111211212211222211222212122112121221111111111111111111", "positions_angstrom": [[4.132, 8.754, 5.782], [2.688, 8.373, 5.08], [8.852, 8.606, 13.688], [7.721, 10.191, 6.143], [8.144, 8.356, 12.265], [3.812, 10.216, 6.39], [1.936, 1.716, 5.9], [4.543, 2.277, 10.118], [7.473, 10.19, 10.664], [5.612, 3.394, 6.494], [0.353, 2.418, 7.99], [10.269, 0.332, 6.496], [8.254, 7.881, 8.317], [9.592, 3.115, 10.074], [8.756, 3.938, 7.752], [3.432, 5.638, 8.2], [9.342, 2.672, 8.584], [2.172, 2.114, 10.76], [3.17, 3.035, 16.863], [7.012, 2.161, 10.295], [3.96, 8.669, 10.756], [6.106, 4.517, 10.548], [8.371, 4.253, 12.087], [1.558, 6.517, 10.059], [0.407, 1.832, 6.452], [3.043, 1.366, 8.17], [9.001, 9.326, 8.3], [4.945, 4.82, 6.07], [0.233, 7.231, 5.401], [10.084, 9.659, 13.827], [9.237, 6.753, 5.84], [3.658, 7.936, 9.361], [8.638, 3.799, 6.125], [2.546, 6.866, 8.825], [3.883, 5.871, 6.645], [1.753, 7.31, 5.927], [2.009, 6.377, 11.653], [8.468, 3.602, 15.481], [3.526, 10.28, 10.471], [9.83, 2.774, 5.624], [2.514, 5.866, 5.75], [5.71, 3.415, 8.098], [0.419, 3.315, 12.288], [2.017, 3.268, 11.939], [7.04, 8.724, 5.924], [7.809, 2.291, 14.748], [7.637, 9.272, 14.616], [8.46, 1.379, 8.106], [5.842, 3.143, 9.715], [8.836, 1.617, 12.043], [4.424, 7.41, 6.67], [7.18, 8.629, 10.994], [5.634, 8.903, 5.12], [6.75, 4.672, 12.084], [9.426, 3.102, 11.669], [9.16, 6.843, 7.463], [8.917, 5.226, 5.412], [3.285, 1.313, 9.826], [7.753, 7.623, 9.834], [3.354, 1.25, 6.601], [6.888, 8.104, 7.446], [0.947, 6.493, 12.84], [7.098, 3.296, 5.828], [4.581, 2.198, 6.09], [8.854, 0.055, 7.256], [5.542, 8.572, 11.19], [6.435, 0.969, 12.801], [1.863, 7.658, 7.547], [6.585, 6.128, 12.707], [3.101, 7.681, 11.835], [7.382, 1.087, 11.469], [8.114, 7.74, 5.177], [9.145, 1.481, 22.866], [9.484, 3.064, 18.852], [3.154, 7.037, 17.127], [6.336, 1.478, 22.916], [9.146, 4.983, 22.863], [5.203, 1.405, 19.131], [1.406, 3.229, 21.104], [3.901, 8.479, 22.867], [2.896, 4.968, 19.275], [8.001, 0.045, 17.191], [0.321, 5.993, 14.802], [10.44, 10.228, 22.492], [8.255, 4.824, 19.149], [3.449, 6.882, 15.208], [3.896, 1.486, 22.862], [5.76, 3.259, 17.388], [7.773, 1.48, 21.393], [7.991, 1.516, 19.282], [3.937, 6.728, 20.907], [0.623, 3.498, 17.959], [9.152, 8.481, 22.866], [3.471, 0.069, 13.79], [0.669, 1.359, 15.645], [3.893, 4.983, 22.867], [6.335, 4.979, 22.917], [3.931, 3.236, 20.907], [3.819, 3.742, 15.082], [5.19, 6.73, 22.493], [9.349, 10.025, 18.616], [2.525, 4.981, 21.391], [4.117, 3.322, 18.776], [6.938, 4.977, 17.662], [4.042, 6.741, 18.886], [6.656, 3.23, 21.103], [10.443, 6.73, 22.488], [7.456, 4.847, 15.648], [10.467, 8.258, 19.033], [8.423, 3.029, 17.076], [2.499, 10.189, 17.131], [9.182, 3.228, 20.909], [1.253, 8.141, 17.433], [1.511, 1.792, 17.435], [7.773, 4.98, 21.392], [6.598, 1.452, 17.745], [9.185, 10.228, 20.909], [1.086, 4.98, 22.914], [5.285, 8.451, 18.743], [4.008, 10.192, 18.586], [1.086, 1.479, 22.92], [6.342, 8.481, 22.918], [6.659, 10.229, 21.1], [5.185, 3.23, 22.49], [0.333, 6.54, 16.724], [4.957, 8.078, 14.756], [6.661, 6.731, 21.106], [5.193, 10.228, 22.491], [1.409, 10.23, 21.104], [3.936, 10.226, 20.91], [5.289, 0.1, 16.926], [9.186, 6.731, 20.906], [4.93, 2.01, 14.615], [2.528, 8.481, 21.393], [2.522, 1.48, 21.393], [2.326, 5.16, 14.834], [10.371, 9.55, 16.849], [1.412, 6.732, 21.098], [7.994, 8.326, 19.22], [10.436, 3.228, 22.493], [2.753, 1.577, 19.138], [7.778, 8.48, 21.394], [1.092, 8.478, 22.916], [2.711, 8.456, 19.214], [6.711, 7.996, 18.311], [2.888, 2.766, 13.283], [2.563, 4.794, 11.667], [1.643, 10.077, 14.779], [6.345, 2.327, 13.737], [3.786, 1.527, 13.6], [9.125, 0.469, 15.38], [9.125, 7.151, 14.371], [6.782, 6.749, 14.733], [9.311, 7.404, 19.483], [5.355, 5.182, 18.882], [4.866, 5.37, 15.391], [10.48, 1.175, 18.69], [5.992, 3.636, 13.055], [9.857, 4.219, 14.978], [5.492, 10.177, 14.7], [6.844, 6.917, 17.219], [1.748, 7.979, 15.169]]}, "structure_after_r2SCAN": {"cell_angstrom": [10.5, 10.5, 28.0], "elements": "Si O Si O O O O O O Si O O Si O O O Si O O O Si O O O Si O O O O O Si O Si Si Si Si Si Si O O O O O Si Si O O O Si O O Si O Si Si O O Si O Si O O O O Si O O O O O Si O O Hf O O O O O O O O Hf Hf O Hf O O Hf O O O O O O O O O Hf Hf Hf Hf Hf Hf Hf O Hf O O O O O Hf Hf Hf Hf O O O Hf O O O Hf O O O Hf O O O O O Hf Hf O O O O Hf O Hf O O Be O O Y Be Be Y O Y Be O O O O O Y O O", "tags": "001010011000010001111111000001010000111000110110110101100110010001101110211221221112112121212112221212111221111211212211222211222212122112121221111111111111111111", "positions_angstrom": [[4.132, 8.754, 5.782], [2.688, 8.373, 5.08], [8.865, 8.61, 13.494], [7.721, 10.191, 6.143], [8.136, 8.261, 12.113], [3.812, 10.216, 6.39], [1.936, 1.716, 5.9], [4.541, 2.194, 10.132], [7.41, 10.148, 10.589], [5.612, 3.394, 6.494], [0.353, 2.418, 7.99], [10.269, 0.332, 6.496], [8.254, 7.881, 8.317], [9.547, 3.155, 10.067], [8.756, 3.938, 7.752], [3.432, 5.638, 8.2], [9.342, 2.672, 8.584], [2.111, 2.115, 10.688], [3.014, 3.162, 16.47], [7.026, 2.156, 10.196], [3.899, 8.663, 10.768], [5.995, 4.463, 10.518], [8.189, 4.128, 12.106], [1.478, 6.556, 9.982], [0.407, 1.832, 6.452], [3.043, 1.366, 8.17], [9.001, 9.326, 8.3], [4.945, 4.82, 6.07], [0.233, 7.231, 5.401], [10.054, 9.695, 13.499], [9.237, 6.753, 5.84], [3.66, 7.91, 9.378], [8.638, 3.799, 6.125], [2.546, 6.866, 8.825], [3.883, 5.871, 6.645], [1.753, 7.31, 5.927], [1.898, 6.368, 11.554], [8.345, 3.736, 15.15], [3.438, 10.251, 10.451], [9.83, 2.774, 5.624], [2.514, 5.866, 5.75], [5.71, 3.415, 8.098], [0.342, 3.291, 12.252], [1.932, 3.276, 11.849], [7.04, 8.724, 5.924], [7.665, 2.418, 14.458], [7.612, 9.321, 14.338], [8.46, 1.379, 8.106], [5.799, 3.095, 9.682], [8.816, 1.547, 11.972], [4.424, 7.41, 6.67], [7.106, 8.583, 10.924], [5.634, 8.903, 5.12], [6.601, 4.687, 12.033], [9.342, 3.077, 11.65], [9.16, 6.843, 7.463], [8.917, 5.226, 5.412], [3.247, 1.287, 9.813], [7.671, 7.573, 9.78], [3.354, 1.25, 6.601], [6.888, 8.104, 7.446], [0.757, 6.502, 12.638], [7.098, 3.296, 5.828], [4.581, 2.198, 6.09], [8.854, 0.055, 7.256], [5.48, 8.589, 11.197], [6.353, 1.056, 12.626], [1.863, 7.658, 7.547], [6.498, 6.183, 12.515], [3.029, 7.638, 11.831], [7.355, 1.063, 11.348], [8.114, 7.74, 5.177], [8.968, 1.621, 22.428], [9.33, 3.198, 18.442], [3.063, 7.226, 16.718], [6.159, 1.618, 22.478], [8.969, 5.123, 22.425], [5.043, 1.593, 18.688], [1.229, 3.37, 20.666], [3.724, 8.619, 22.429], [2.723, 5.112, 18.836], [7.887, 0.26, 16.716], [0.284, 6.018, 14.626], [10.263, 10.368, 22.054], [8.06, 4.959, 18.747], [3.36, 7.009, 14.8], [3.719, 1.626, 22.424], [5.55, 3.409, 16.864], [7.596, 1.62, 20.955], [7.813, 1.651, 18.85], [3.76, 6.869, 20.469], [0.443, 3.639, 17.508], [8.975, 8.622, 22.428], [3.423, 0.104, 13.497], [0.567, 1.463, 15.221], [3.716, 5.123, 22.429], [6.158, 5.119, 22.479], [3.754, 3.377, 20.469], [3.929, 3.879, 14.787], [5.013, 6.87, 22.055], [9.193, 10.177, 18.164], [2.348, 5.121, 20.953], [3.943, 3.464, 18.345], [6.76, 5.105, 17.254], [3.913, 6.857, 18.461], [6.479, 3.37, 20.665], [10.266, 6.87, 22.05], [7.38, 5.007, 15.263], [10.313, 8.441, 18.662], [8.211, 3.2, 16.738], [2.384, 10.326, 16.724], [9.005, 3.369, 20.471], [1.139, 8.27, 17.092], [1.361, 1.95, 17.013], [7.596, 5.12, 20.954], [6.447, 1.617, 17.301], [9.008, 10.368, 20.471], [0.909, 5.121, 22.476], [5.131, 8.576, 18.404], [3.868, 10.332, 18.187], [0.909, 1.619, 22.482], [6.165, 8.622, 22.48], [6.482, 10.369, 20.663], [5.008, 3.37, 22.052], [0.28, 6.59, 16.522], [4.874, 8.198, 14.379], [6.484, 6.871, 20.668], [5.016, 10.368, 22.053], [1.232, 10.37, 20.666], [3.759, 10.367, 20.472], [5.201, 0.144, 16.608], [9.009, 6.872, 20.468], [4.864, 1.992, 14.459], [2.351, 8.621, 20.955], [2.345, 1.621, 20.955], [2.332, 5.241, 14.504], [10.25, 9.672, 16.443], [1.235, 6.872, 20.661], [7.838, 8.49, 18.786], [10.259, 3.369, 22.055], [2.577, 1.708, 18.724], [7.6, 8.62, 20.956], [0.916, 8.619, 22.478], [2.55, 8.578, 18.796], [6.542, 8.151, 17.942], [2.848, 2.808, 13.148], [2.455, 4.797, 11.539], [1.569, 10.151, 14.456], [6.209, 2.385, 13.582], [3.71, 1.565, 13.46], [9.052, 0.612, 14.92], [9.108, 7.199, 14.252], [6.712, 6.952, 14.491], [9.153, 7.568, 19.059], [5.19, 5.269, 18.484], [4.823, 5.593, 15.193], [10.317, 1.323, 18.257], [5.724, 3.769, 13.065], [9.787, 4.251, 14.72], [5.453, 10.232, 14.413], [6.68, 7.058, 16.875], [1.598, 8.035, 14.843]]}, "run_times": ["melt and quench of 2 cells with the learned potential PET-MAD, 64 runs (162 atoms): 2,547 to 5,842 s each on 4 vCPUs (AMD EPYC, Intel Xeon).", "r²SCAN relaxation, 128 runs (162 atoms): 96 to 943 s each on 16 vCPUs (AMD EPYC, Intel Xeon).", "HSE06 single point, 4 runs (162 atoms): 410 to 901 s each on 16 vCPUs (AMD EPYC, Intel Xeon)."]}